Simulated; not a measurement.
{"formula": "PtSnP", "space_group": "P2_1/c", "property": "electric field gradients and quadrupole couplings", "method": {"name": "r²SCAN", "program": "dft", "known_error": "These runs use's own PAW data, which differ from the ground state's."}, "notes": ["The gradients are for atoms at rest. Vzz is the tensor's principal value of largest size.", "Spin–orbit coupling is left out, which can move the gradients at and beside Pt and Sn. In our tests it moved some heavy elements' by next to nothing, and Bi's in Bi₂Se₃ by over half."], "caution": "Some of these results are doubtful; see the notes after them.", "structure": {"cell": {"a": 6.33, "b": 6.295, "c": 6.351, "beta": 113.52}, "sites": [["Pt", "4e", 0.2058, 0.0175, 0.2037], ["Sn", "4e", 0.3425, 0.6265, 0.1404], ["P", "4e", 0.153, 0.1327, 0.8256]], "relaxed_in": "r²SCAN", "starting_structure": "a calculated one from the Alexandria database"}, "values": {"sites": {"Pt": {"Vzz_1e21_V_per_m2": null}, "Sn": {"Vzz_1e21_V_per_m2": -8.53, "asymmetry": 0.4}, "P": {"Vzz_1e21_V_per_m2": 6.36, "asymmetry": 0.12, "Vzz_axis": "at 47° to its shortest bond (to Pt)"}}}, "ground_state": {"method": "r²SCAN", "program": "dft", "energy_above_hull_meV_per_atom": 62, "magnetic_order": "none"}, "notes_on_the_results": {"notes": ["In 10²¹ V/m², Vzz comes out as +16.4 (asymmetry 0.69) at Pt. That isn't given as a value, since it's what is left of large parts that cancel, on which our codes have disagreed.", "Among the atoms of P, Vzz lies along 2 different directions.", "By Löwdin's projections in the DFT code, P's p orbital along the axis of Vzz holds 1.09 electrons, and the two across it 1.26 each on average. These counts move charge from anions to cations, so they compare only between sites with like neighbours, and to about 0.03 electron. In our tests an imbalance of under 0.2 electron followed the gradient poorly.", "At Sn, a coarser mesh of k-points may change the gradient by up to a quarter, or by 0.04 × 10²¹ V/m² where it is small.", "The remaining notes are on the crystal's structure and ground state.", "The ground state's bands, in r²SCAN, touch or overlap only slightly, and that functional can close a real gap."]}, "run_times": {"this_property": ["r²SCAN single point with electric field gradients (12 atoms, 810 k-points): 3.3 min on 4 vCPUs (Intel Xeon).", "r²SCAN single point with electric field gradients on a coarser k-mesh as a check (12 atoms, 392 k-points): 64 s on 4 vCPUs (Intel Xeon).", "r²SCAN single point (12 atoms, 180 k-points): 30 s on 4 vCPUs (AMD EPYC).", "Together these used 20 vCPU-minutes."]}}